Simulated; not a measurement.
{"compound": "Cr(C10H12O)(CO)3", "formula": "C13H12CrO4", "g_per_mol": 284.2, "ligands_with_charges_guessed_from_their_bond_lengths": {"C10H12O": "OC1CCCc2ccccc21, bound by 6 C", "CO": "[C-]#[O+], bound by 1 C"}, "crystal": "The start is a measured structure (at 293 K, Sardone et al., 1996, doi:10.1107/S0108270195012856; COD 2004651). As it's used here, it's in P2_1/c and is made of molecules, with 8 C13H12CrO4 in a primitive cell.", "method": "Plane-wave PAW DFT in VASP 6.6.1, at 520 eV, without spin–orbit coupling. rev-vdW-DF2 relaxed the crystal, with its cell and in its starting symmetry unless a mode at Γ proved clearly unstable, and the free molecule. r²SCAN-D4, r²SCAN+rVV10 and, in all but the dearest crystals, PBE0-D4 are single points on those structures. The compound is taken to stay this crystal and to evaporate whole: melting, other crystal forms, the loss of a ligand and decomposition weren't calculated, so a value doesn't show that it can be sublimed. Each molecule is in a cube that keeps it over 9 Å from its images, with a dipole correction. The crystal's k-mesh is 2×2×1 for its energies, in a primitive cell of 7.7×14.1×21.2 Å, and repeats over at least 10.5 Å for its relaxation. PBE0's exact exchange is cut off at 7 Å in both phases. No larger or smaller molecule was tried in the vapour. Its vibrations weren't calculated, so it has no vapour pressure, and the crystal's stability is untested.", "known_errors": ["In a check against measurements, rev-vdW-DF2 met our marks for enthalpies and temperatures, but missed our mark for changes between like compounds. They're mostly halides, carbonyls, cyclopentadienyls and β-diketonates, with no amide or alkoxide. Some vibrations, single points and gases' shapes were redone after its first scores.", "On 69 measured crystals the enthalpy's mean error was 13% in rev-vdW-DF2, 13% in r²SCAN-D4, 19% in r²SCAN+rVV10 and 11% in PBE0-D4, with biases of +8%, +3%, +17% and +3%. Part of that is the measurements', as two of one compound differ by 13% on average, in the 39 that have several. In rev-vdW-DF2 the change between 92 like pairs was off by 14 kJ/mol (81% of its mean size), with the right sign in 40 of the 53 changes of 10 kJ/mol or more.", "On 29, the kelvins at which a measured pressure is reached were off by 8%, 12%, 8% and 12%, in that order of methods, and the pressures by a mean 1.0, 1.6, 1.0 and 1.7 powers of ten. For the 16 metal-organics, hypothetical packings included, log10 of the calculated pressure over the measured one averaged +1.2, +1.9, +0.1 and +2.4, and 9 M(acac)3's entropies of sublimation were 12 to 20% too high, which r²SCAN+rVV10's high enthalpies offset.", "Hypothetical packings were off by 24% in 25 enthalpies and 15% in 6 temperatures, in rev-vdW-DF2. The worst temperature, ZrBr4's, was off by -44%.", "A second DFT program, our DFT code, repeated 44 early crystals' static energies on the same structures. It differed by a mean 1.5% in r²SCAN+rVV10, but was always lower in rev-vdW-DF2: by 4 to 7% for compounds with carbon, and by up to 18% for halides.", "In small crystals, 680 eV (six tested) or finer grids (five) moved the static energies by 0.6% at most. Another 3 Å on the least vacuum and the mesh's least repeat (eleven) moved them by up to 0.3%, or 2% in SbI3. A larger cell for the vibrations moved six crystals' entropies by up to 1.6%, and their lowest optical modes by up to 7%, but in 39 whose first cell had forces of over 0.04 eV/Å it moved the entropy by up to 6%, and in 17 of those a low mode by 10 to 58%. ", "For a random 30 early molecules of over 35 atoms, a longer search of the gas's shapes, from another seed, gained at most 0.6 kJ/mol (0.3% of the static energy). "], "spin": {"net_unpaired_electrons": "0", "about": "No other spin of the crystal's own molecule was calculated."}, "sublimation": [{"change": "Cr(C10H12O)(CO)3, crystal → Cr(C10H12O)(CO)3, gas", "static_energy_kJ_per_mol": {"rev-vdW-DF2": 131.2, "r²SCAN-D4": 125.5, "r²SCAN+rVV10": 139.6, "PBE0-D4": 120.4, "range": "19.2 kJ/mol, 15% of their mean size"}, "enthalpy_at_298_K_kJ_per_mol_guessed_as_2RT_less": {"rev-vdW-DF2": 126.2, "r²SCAN-D4": 120.5, "r²SCAN+rVV10": 134.6, "PBE0-D4": 115.4, "range": "19.2 kJ/mol, 15% of their mean size"}}], "parts_of_the_first_static_energy_kJ_per_mol": {"parting_the_rigid_molecules_in_rev-vdW-DF2": 153.9, "their_relaxing_in_the_gas_in_rev-vdW-DF2": -22.8, "the_D4_term_of_r²SCAN-D4": 62.4, "the_D4_term_of_PBE0-D4": 102.3}, "in_rev-vdW-DF2": {"mean_bonds_Å": {"measured": {"Cr–C": 2.09}, "relaxed_crystal": {"Cr–C": 2.094}, "gas": {"Cr–C": 2.086}}, "crystal": {"density_g_per_cm3": 1.628, "short_contacts_between_molecules_Å": {"O···H": 1.76, "C···H": 2.61, "O···O": 2.74, "Cr···C": 4.33}, "space_group": "P2_1/c", "hall_symbol": "-P 2ybc", "cell_Å_and_degrees": [14.144, 7.732, 25.137, 90.0, 122.445, 90.0], "fractional_sites": "Cr 0.7641 0.2137 0.4587; Cr 0.7703 0.4725 0.2073; O 0.8717 0.8675 0.5074; O 0.5965 0.0311 0.3396; O 0.6052 0.1491 0.5005; O 0.5601 0.4899 0.3166; O 0.8035 0.1313 0.1629; O 0.9621 0.3836 0.3367; O 0.6261 0.2812 0.2415; O 0.5993 0.7420 0.2541; C 0.8299 0.0042 0.4885; C 0.6626 0.1055 0.3855; C 0.6695 0.1719 0.4849; C 0.5959 0.6661 0.4666; C 0.5358 0.5723 0.4030; C 0.7039 0.5729 0.5159; C 0.6116 0.5717 0.3770; C 0.9337 0.3304 0.5092; C 0.8923 0.3312 0.4439; C 0.8717 0.4090 0.5317; C 0.7870 0.4064 0.4018; C 0.7667 0.4895 0.4894; C 0.7239 0.4884 0.4237; C 0.7897 0.2657 0.1798; C 0.8869 0.4190 0.2855; C 0.6806 0.3597 0.2275; C 0.8912 0.9215 0.3267; C 0.7963 0.8239 0.3260; C 0.9277 0.8304 0.2864; C 0.6936 0.8258 0.2589; C 0.7694 0.5948 0.1276; C 0.6578 0.5942 0.1133; C 0.8553 0.6730 0.1835; C 0.6356 0.6664 0.1569; C 0.8324 0.7491 0.2270; C 0.7212 0.7461 0.2135; H 0.5689 0.5692 0.2884; H 0.5401 0.6799 0.4844; H 0.6160 0.7989 0.4593; H 0.4567 0.6380 0.3692; H 0.5155 0.4377 0.4082; H 0.7622 0.6636 0.5530; H 0.6858 0.4734 0.5407; H 0.6283 0.7082 0.3710; H 0.0134 0.2671 0.5419; H 0.9396 0.2688 0.4264; H 0.9031 0.4080 0.5820; H 0.7502 0.3987 0.3511; H 0.5330 0.8177 0.2285; H 0.9641 0.9374 0.3753; H 0.8615 0.0536 0.3085; H 0.7751 0.8857 0.3577; H 0.8206 0.6884 0.3416; H 0.9704 0.9216 0.2723; H 0.9903 0.7291 0.3141; H 0.6702 0.9627 0.2448; H 0.7892 0.5324 0.0957; H 0.5914 0.5314 0.0707; H 0.9408 0.6744 0.1941; H 0.5519 0.6570 0.1488"}, "gas": {"Cr(C10H12O)(CO)3": {"search": "The learned potential OrbMol-v2 relaxed 40 shaken starts, with any groups turned, and no other isomer tried. DFT relaxed the shape that it has in the crystal's start, and the potential's lowest. The second ended lower, by 9.6 kJ/mol. One ring was then turned halfway to its next atom and it was relaxed again, which gained under 0.3 kJ/mol, if anything.", "ligand_atoms_at_bonding_distance": "Cr has 9 C", "dipole_D": 5.85, "structure_Å": "Cr 0.384 0.566 0.544; O 1.348 2.947 2.101; O -1.282 2.404 -1.136; O 2.605 0.961 -1.429; O -2.953 -0.337 -1.145; C 0.974 2.020 1.492; C -0.624 1.700 -0.461; C 1.743 0.828 -0.647; C -0.178 -2.657 -2.265; C -1.194 -1.524 -2.411; C 0.904 -2.309 -1.237; C -1.941 -1.341 -1.094; C 0.779 -0.747 2.272; C -0.567 -0.291 2.346; C 1.233 -1.389 1.106; C -1.425 -0.480 1.250; C 0.365 -1.607 -0.009; C -0.973 -1.138 0.065; H -2.549 0.509 -1.423; H 0.294 -2.887 -3.233; H -0.709 -3.573 -1.950; H -1.924 -1.742 -3.205; H -0.682 -0.579 -2.673; H 1.429 -3.223 -0.910; H 1.674 -1.669 -1.702; H -2.502 -2.273 -0.883; H 1.468 -0.559 3.095; H -0.914 0.248 3.227; H 2.276 -1.704 1.032; H -2.442 -0.087 1.264"}}}, "run_times": ["r²SCAN single point on a molecule, to choose its spin, in VASP (30 atoms): 73 s on 16 vCPUs (AMD EPYC).", "rev-vdW-DF2 relaxation of a crystal and its cell in VASP, 3 runs (240 atoms): 6,328 to 11,338 s each on 32 vCPUs (AMD EPYC).", "single points on a crystal, up to r²SCAN+rVV10, in VASP (240 atoms): 2,294 s on 32 vCPUs (AMD EPYC).", "single points on a crystal, up to PBE0, in VASP (240 atoms): 13,425 s on 32 vCPUs (AMD EPYC).", "rev-vdW-DF2 single point on a molecule in its crystal's shape, in VASP, 2 runs (30 atoms): 120 to 133 s each on 16 vCPUs (AMD EPYC).", "a search of a molecule's shapes, with the learned potential OrbMol-v2 (30 atoms): 109 s on 8 vCPUs (Intel Xeon).", "rev-vdW-DF2 relaxation of a molecule in VASP, 3 runs (30 atoms): 1,486 to 2,619 s each on 16 vCPUs (AMD EPYC).", "single points on a molecule, up to r²SCAN+rVV10, in VASP (30 atoms): 419 s on 16 vCPUs (AMD EPYC).", "single points on a molecule, up to PBE0, in VASP (30 atoms): 318 s on 16 vCPUs (AMD EPYC)."]}